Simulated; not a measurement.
{"formula": "Ba3SiO5", "space_group": "I4/mcm", "property": "core-level binding energy in X-ray photoemission", "of": {"line": "Si 2p3/2"}, "method": {"name": "HSE06 without the valence electrons' spin–orbit coupling, with a core electron taken out of one atom in a supercell of 72 atoms, and the valence electrons relaxed (ΔSCF)", "program": "dft", "known_error": "In our tests without moments, this calculation in HSE06 missed 25 measured lines of B to Ti by 0.45 eV on average, mostly on the low side."}, "notes": ["The hole leaves the supercell charged. The DFT code adds 0.54 eV for its periodic images, with the electrons' permittivity of 3.5 to 3.6 that it gives in r²SCAN.", "Counted from the valence band's top, an energy tells as much of that top as of the atom's charge, and a spectrum that is counted from the Fermi level would lie higher.", "The energies are the calculation's own, with no measured line to set their scale. In the supercell, the DFT code's search for a lower state of the electrons was off. Satellites, vibrations and surfaces are left out.", "The remaining notes are on the crystal's structure and ground state.", "The gap in r²SCAN is typically 20 to 30% too narrow, by our tests."], "structure": {"cell": {"a": 7.299, "c": 11.273}, "sites": [["Ba", "4a", 0, 0, 0.25], ["Ba", "8h", 0.1824, 0.6824, 0], ["Si", "4b", 0, 0.5, 0.25], ["O", "4c", 0, 0, 0], ["O", "16l", 0.1272, 0.6272, 0.3373]], "relaxed_in": "r²SCAN", "starting_structure": "a measured one from the Crystallography Open Database"}, "values": {"binding_energy_from_the_valence_band_top_eV": 98.8, "counted_from": "the valence band's top"}, "ground_state": {"method": "r²SCAN", "program": "dft", "energy_above_hull_meV_per_atom": 0, "magnetic_order": "none"}, "notes_on_the_results": {"notes": ["The same calculation in plain r²SCAN gives 101.26 eV. Part of that difference is the core's own, and alike in all of the element's crystals."]}, "run_times": {"this_property": ["HSE06 single point (18 atoms, 16 k-points): 13 s on 16 vCPUs (AMD EPYC).", "r²SCAN DFPT permittivity and Born charges with their ground state (18 atoms, 32 k-points, 32-point k-mesh for the density and further k-points of its own for the field's response): 14 s on 16 vCPUs (AMD EPYC).", "pydefect, image-charge correction: 2 s on 4 vCPUs (AMD EPYC).", "HSE06 ΔSCF core-level binding energy from a ground state and a spin-polarised core-hole run (72 atoms, 4 k-points): 8.2 min on 32 vCPUs (AMD EPYC).", "r²SCAN single point (18 atoms, 16 k-points): 6 s on 4 vCPUs (AMD EPYC).", "r²SCAN ΔSCF core-level binding energy from a ground state and a spin-polarised core-hole run (72 atoms, 4 k-points): 41 s on 16 vCPUs (AMD EPYC).", "Together these used 4.7 vCPU-hours."]}}